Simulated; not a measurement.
{"formula": "C10H13CuN3O7", "space_group": "P-1", "property": "band gap", "method": {"name": "HSE06, without phonons or spin–orbit coupling", "program": "dft", "known_error": "In our tests on nine magnetic oxides of copper, HSE06's gap was always wider than the measured one, by 1.4 eV on average."}, "notes": ["The least direct gap is taken within one spin.", "Excitations within a partly filled d shell can absorb light far below this gap.", "Coordinates of k are in the reciprocal axes of the conventional cell.", "The remaining notes are on the crystal's structure and ground state.", "r²SCAN binds monovalent Cu in oxides too weakly against divalent Cu and the metal, by about 0.1 eV for each Cu atom in our test against measurement. So it makes Cu₂O unstable against CuO and Cu, though the real one is stable.", "r²SCAN+rVV10 can choose the wrong magnetic order, or give one to a crystal that really has none."], "caution": "The crystal's structure or ground state is in some doubt; see the notes after the results.", "values": {"band_gap_eV": 3.65, "gap_type": "indirect, but nearly direct", "valence_top_at": "zone-boundary point k = (0, 0.5, 0)", "conduction_bottom_at": "Γ", "least_direct_gap_eV": 3.66, "least_direct_gap_at": "zone-boundary point k = (0, 0.5, 0)", "sizes_of_the_largest_moments_within_atomic_spheres_μB": {"Cu": 0.75}}, "structure": {"cell": {"a": 6.865, "b": 9.575, "c": 10.082, "alpha": 79.51, "beta": 81.12, "gamma": 72.33}, "sites": [["N", "2i", 0.076, 0.1921, 0.0398], ["N", "2i", 0.0775, 0.2141, 0.8187], ["N", "2i", 0.3035, 0.9462, 0.7873], ["H", "2i", 0.102, 0.1467, 0.1394], ["H", "2i", 0.0978, 0.5588, 0.2134], ["H", "2i", 0.1054, 0.5895, 0.9318], ["H", "2i", 0.179, 0.553, 0.4369], ["H", "2i", 0.2754, 0.5218, 0.6985], ["H", "2i", 0.3105, 0.3857, 0.4632], ["H", "2i", 0.3343, 0.8961, 0.1243], ["H", "2i", 0.3883, 0.3998, 0.171], ["H", "2i", 0.4247, 0.2946, 0.643], ["H", "2i", 0.4412, 0.7973, 0.6538], ["H", "2i", 0.4435, 0.3491, 0.9282], ["H", "2i", 0.4437, 0.8458, 0.4302], ["H", "2i", 0.5156, 0.4754, 0.6756], ["Cu", "2i", 0.1645, 0.1168, 0.6558], ["C", "2i", 0.0093, 0.234, 0.4123], ["C", "2i", 0.0313, 0.653, 0.1413], ["C", "2i", 0.0339, 0.6662, 0.0029], ["C", "2i", 0.1429, 0.1225, 0.9297], ["C", "2i", 0.1536, 0.0776, 0.396], ["C", "2i", 0.2729, 0.9745, 0.9169], ["C", "2i", 0.3623, 0.8703, 0.0215], ["C", "2i", 0.4226, 0.8143, 0.7588], ["C", "2i", 0.4827, 0.295, 0.1422], ["C", "2i", 0.4863, 0.7334, 0.9908], ["O", "2i", 0.0156, 0.733, 0.4675], ["O", "2i", 0.0702, 0.6871, 0.687], ["O", "2i", 0.1825, 0.0308, 0.2863], ["O", "2i", 0.2344, 0.0036, 0.5029], ["O", "2i", 0.2727, 0.471, 0.3932], ["O", "2i", 0.3973, 0.4387, 0.718], ["O", "2i", 0.4203, 0.2236, 0.583]], "relaxed_in": "r²SCAN+rVV10", "starting_structure": "a measured one from the Crystallography Open Database"}, "ground_state": {"method": "r²SCAN+rVV10", "program": "dft", "energy_above_hull_meV_per_atom": 161, "band_gap_eV": 1.95, "magnetic_order": "ferromagnetic", "kind_of_order_is_decided_in_this_method": false}, "notes_on_the_results": {"notes": ["Both edges belong to the minority spin.", "The remaining notes are on the crystal's structure and ground state.", "Its volume ends 6% smaller than in the measured structure from which it began. The calculation leaves out thermal and zero-point expansion.", "The magnetic order is undecided, since the lowest states are too close to rank with confidence."]}, "run_times": {"this_property": ["HSE06 single point with band energies (68 atoms, 12 k-points, bands at 7 k-points, spin-polarised): 58 s on 32 vCPUs (Intel Xeon)."]}}